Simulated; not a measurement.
{"formula": "Ni2SiO4", "space_group": "Fd-3m", "property": "relaxed structure and ground state", "method": {"name": "r²SCAN+rVV10", "program": "dft", "in_general": "The crystal is relaxed with density functional theory in a plane-wave PAW code, using r²SCAN+rVV10, with spin. That is r²SCAN, a meta-GGA functional, with the nonlocal rVV10 term for dispersion forces. DFT starts from a learned potential's guess (PET-MAD or PET-OMat) where that lies near the starting structure, and from the starting structure too where the guess goes far. A few collinear magnetic orders are tried wherever a moment survives, and the relaxation keeps the starting symmetry unless such an order lowers it. All this is at 0 K, for perfectly ordered crystals, without zero-point energy, spin–orbit coupling or a Hubbard U."}, "structure": {"origin_choice": 2, "cell": {"a": 8.02}, "sites": [["Ni", "16c", 0, 0, 0], ["Si", "8b", 0.375, 0.375, 0.375], ["O", "32e", 0.2559, 0.2559, 0.2559]], "relaxed_in": "r²SCAN+rVV10", "starting_structure": "a measured one from the Crystallography Open Database", "before_relaxation": {"space_group": "Fd-3m", "origin_choice": 2, "cell": {"a": 8.045}, "sites": [["Ni", "16c", 0, 0, 0], ["Si", "8b", 0.375, 0.375, 0.375], ["O", "32e", 0.2561, 0.2561, 0.2561]]}}, "values": {"volume_Å3_per_atom": 9.21, "density_g_per_cm3": 5.39, "formation_energy_eV_per_atom": -2.009, "cohesive_energy_eV_per_atom": 5.73, "band_gap_eV": 2.64, "least_direct_gap_eV": 2.67, "magnetic_order": "antiferromagnetic", "net_spin_moment_μB_per_formula_unit": 0.0, "largest_atomic_spin_moment_μB": 1.65}, "measured": ["Measured at 293 K: a = 8.045 Å (Yamanaka, Physics and Chemistry of Minerals, 1986; COD 9005817). That crystal was made under high pressure. The relaxed volume is 0.9% smaller. In the measured cell, the relaxed fractional coordinates put every atom within 0.01 Å of its measured place."], "notes_on_the_results": {"notes": ["Relaxed Ni₂SiO₄: space group Fd-3m, 14 atoms in the primitive cell, 9.21 Å³ per atom, 5.39 g/cm³", "Neighbours: Ni has 6 O at 2.05 Å [NiO₆ octahedron]. Si has 4 O at 1.65 Å [SiO₄ tetrahedron]. O has 1 Si at 1.65 Å and 3 Ni at 2.05 Å. The shortest Ni–Ni distance is 2.84 Å, Ni–Si 3.33 Å and Si–Si 3.47 Å.", "Formation energy: −2.009 eV per atom, from ferromagnetic fcc Ni (space group Fm-3m), Si (space group Fd-3m) and O₂ molecules.", "Magnetism: antiferromagnetic, with no net moment. Spins are opposed in 1/3 of the Ni–Ni pairs at 2.84 Å. The spins form (100) layers 2.0 Å apart, two up and two down. The moments within atomic spheres, whose radii are about 0.4 of each atom's shortest bond and so grow with it, are Ni ±1.65; O ±0.12 and ±0.04 μB.", "This is the lowest state found from seven collinear starts. On the structure relaxed from parallel spins, rougher runs with fewer k-points give the states these energies in meV per Ni, by the share of Ni–Ni pairs that are opposed: this order (1/3 at 2.84 Å and 2/3 at 4.91 Å), −3.9; 1/4 at 2.84 Å and half at 4.91 Å, −2.7; parallel, 0; 2/3 at 2.84 Å and 1/3 at 4.91 Å, +1.6. With each relaxed and with the full k-points, this state lies 4.0 meV per Ni below parallel spins. The list leaves out further states, from +9.7 up.", "Band gap (r²SCAN+rVV10): 2.64 eV, indirect. The least direct gap is 2.67 eV. That is in the zone of the magnetic cell, which is twice as large as the crystal's primitive cell and folds its bands."]}, "run_times": {"this_calculation": ["r²SCAN+rVV10 single point, 10 runs: from 3 s (14 atoms, 4×4×4 k-mesh, light settings) to 12 s (28 atoms, 32 k-points, spin-polarised, light settings) on 4 vCPUs (AMD EPYC), summing to 69 s.", "r²SCAN+rVV10 single point (28 atoms, 216 k-points, spin-polarised): 25 s on 16 vCPUs (AMD EPYC).", "r²SCAN+rVV10 relaxation (14 atoms, 4×4×4 k-mesh, spin-polarised, 5 steps): 6 s on 4 vCPUs (AMD EPYC).", "r²SCAN+rVV10 relaxation (28 atoms, 216 k-points, spin-polarised, 4 steps): 19 s on 16 vCPUs (AMD EPYC).", "r²SCAN+rVV10 single point with band energies, 2 runs (28 atoms, 216 k-points, spin-polarised): 13 s (bands at 6 k-points) and 37 s (bands at 43 k-points) on 16 vCPUs (AMD EPYC).", "Together these used 30 vCPU-minutes."]}}